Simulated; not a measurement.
{"formula": "Y3Co2Pd", "space_group": "P4/mmm", "property": "plasma frequency and Fermi velocity", "method": {"name": "r²SCAN", "program": "The DFT code and BoltzTraP2 26.3.1", "known_error": "In our tests on 28 metals, its plasma frequencies missed the measured ones by 13% in the median and were mostly too high, most of all in the magnets Fe and FeSn, at 1.7 and 2.6 times the measured."}, "notes": ["BoltzTraP2 interpolated the bands from 180 irreducible k-points. The sums over the Fermi surface are at 300 K, without spin–orbit coupling. The plasma frequency is Drude's, unscreened. All electrons are taken to have one mean free path λ, which isn't calculated. Correlations that make electrons heavier are left out.", "These are the figures of the magnetic order that is given, and can change much with that order.", "The remaining notes are on the crystal's structure and ground state.", "r²SCAN puts the magnetic metals Cr, Fe and Co too low in energy beside many of their compounds, so one that has been made can seem unstable, most of all where that element is among its competing phases.", "r²SCAN can give a metal moments that are too large, or that the real one lacks, and can choose the wrong order."], "values": {"plasma_frequency_eV": 4.44, "rms_fermi_velocity_1e5_m_per_s": 6.26, "resistivity_times_mean_free_path_1e-16_ohm_m2": 16.5, "lowest_plasma_frequency_eV": 4.2, "highest_plasma_frequency_eV": 4.55, "resistivity_times_mean_free_path_along_best_axis_1e-16_ohm_m2": 15.0, "resistivity_times_mean_free_path_along_worst_axis_1e-16_ohm_m2": 20.4, "spin_polarisation_of_current_percent": 65}, "structure": {"cell": {"a": 3.434, "c": 10.248}, "sites": [["Y", "1a", 0, 0, 0], ["Y", "2g", 0, 0, 0.3257], ["Co", "2h", 0.5, 0.5, 0.1684], ["Pd", "1d", 0.5, 0.5, 0.5]], "relaxed_in": "r²SCAN", "starting_structure": "a calculated one from the Alexandria database"}, "ground_state": {"method": "r²SCAN", "program": "dft", "energy_above_hull_meV_per_atom": 7, "magnetic_order": "ferromagnetic"}, "notes_on_the_results": {"notes": ["The plasma frequency is 4.55 eV in the ab plane and 4.20 along c, with a root mean square of 4.44.", "The resistivity times λ is 15.0 × 10⁻¹⁶ Ω m² in the ab plane and 20.4 along c, with a harmonic mean of 16.5.", "The mean plasma frequency is 4.04 eV for the majority spin and 1.84 eV for the minority spin, which add in squares. In these sums the two spins have 0.27 and 0.12 states per eV and atom, with root-mean-square velocities of 6.80 and 4.76 × 10⁵ m/s. With one relaxation time, the current's spin polarisation is 65%, in favour of the majority spin."]}, "run_times": {"this_property": ["r²SCAN single point with band energies (6 atoms, 726 k-points, bands at 72 k-points, spin-polarised): 35 s on 4 vCPUs (AMD EPYC).", "r²SCAN single point with band energies, 2 runs (6 atoms, 726 k-points, spin-polarised): 12 s (bands at 180 k-points) and 16 s (bands at 320 k-points) on 16 vCPUs.", "BoltzTraP2, band interpolation and Boltzmann transport, 2 runs (6 atoms, 9 bands): 15 s (180 irreducible k-points) and 16 s (72 irreducible k-points) on 4 vCPUs (AMD EPYC).", "Together these used 12 vCPU-minutes."]}}